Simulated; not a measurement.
{"formula": "PdPt2In4", "space_group": "R-3m", "property": "relaxed structure and formation energy", "method": {"name": "r²SCAN", "program": "our DFT code", "known_error": "On alloys and other crystals with few anions or none in our tests, it missed measured formation enthalpies by 0.05 eV per atom and volumes by 1.5% on average. Its competing phases and elements may have used any of our builds. Put on one zero, their energies agreed within 0.13 meV per atom in nine of ten, but about one magnetic run in fifty ended in another state."}, "notes": ["A learned potential took the relaxation's first steps, and DFT finished it. No distortion of lower symmetry was looked for, except any that an order of spins or orbitals brings, so the crystal may be unstable against one.", "The values with spin–orbit coupling rest on a further run, with no atom moved. All the others leave it out. In our tests on six compounds, our DFT code and VASP differed by 0.01 eV per atom on average in the coupling's effect on the formation energy.", "The hull is built from a list of measured and predicted phases of these elements, in the same method. Most of those were relaxed by a learned potential and then loosely by DFT, which in a few left the potential's cell as it was.", "In our tests the cohesive energies of 22 transition metals missed by 0.4 eV per atom on average, and a compound carries its elements' errors in proportion.", "The states at the Fermi level are averaged over about 0.1 eV.", "A label such as In1 counts that element's sites, in the structure's order.", "The formation energy is relative to fcc Pd (ferromagnetic in r²SCAN, unlike the real metal; the moments lower that metal by about 10 meV per Pd atom), fcc Pt and tetragonal In.", "Our list of phases has no other structure of this formula, so none was compared."], "structure": {"cell": {"a": 4.22, "c": 28.801}, "sites": [["Pd", "3a", 0, 0, 0], ["Pt", "6c", 0, 0, 0.0963], ["In", "6c", 0, 0, 0.1974], ["In", "6c", 0, 0, 0.3817]], "relaxed_in": "r²SCAN", "before_relaxation": {"source": "a calculated one from the Alexandria database", "space_group": "R-3m", "cell": {"a": 4.285, "c": 28.776}, "sites": [["Pd", "3a", 0, 0, 0], ["Pt", "6c", 0, 0, 0.0966], ["In", "6c", 0, 0, 0.1979], ["In", "6c", 0, 0, 0.3815]]}}, "values": {"formation_energy_eV_per_atom": -0.529, "energy_above_hull_meV_per_atom": 78, "cohesive_energy_eV_per_atom": 4.11, "band_gap_eV": 0.0, "states_at_fermi_level_per_eV_per_atom": 0.45, "unenhanced_sommerfeld_coefficient_mJ_per_K2_per_mol_of_atoms": 1.07, "density_g_per_cm3": 10.72, "volume_Å3_per_atom": 21.15, "magnetic_order": "none", "formation_energy_with_spin_orbit_eV_per_atom": -0.51, "band_gap_with_spin_orbit_eV": 0.0, "states_at_fermi_level_with_spin_orbit_per_eV_per_atom": 0.46, "dimensions_of_bonding": 3, "is_polar": false, "nearest_neighbours_Å": {"Pt–In": 2.69, "Pd–Pt": 2.77}, "neighbours": {"Pd": "2 Pt at 2.77 Å and 6 In at 2.81 Å", "Pt": "7 In (3 at 2.69, 3 at 2.80 and 1 at 2.91 Å) and 1 Pd at 2.77 Å", "In1": "4 Pt (3 at 2.69 and 1 at 2.91 Å) and 3 In at 3.01 Å", "In2": "3 Pt at 2.80 Å and 3 Pd at 2.81 Å"}, "lowest_mixture_of_other_formulas": [{"formula": "PtIn2", "space_group": "Fm-3m", "share_of_atoms": 0.56, "formation_energy_eV_per_atom": -0.608, "structure_is_from": "the Materials Project"}, {"formula": "Pd13In9", "space_group": "P-3m1", "share_of_atoms": 0.242, "formation_energy_eV_per_atom": -0.588, "structure_is_by_analogy": true}, {"formula": "PtIn", "space_group": "P6_3/mmc", "share_of_atoms": 0.198, "formation_energy_eV_per_atom": -0.626, "structure_is_from": "OQMD"}], "energy_above_that_mixture_meV_per_atom": 78}, "notes_on_the_results": {"notes": ["No lower state came from starting with parallel or opposed spins."]}, "run_times": {"relaxation_and_ground_state": ["The learned potential PET-MAD, first guess at the structure, which DFT may not use (7 atoms): 16 s on 4 vCPUs (AMD EPYC).", "Our DFT code, r²SCAN single point, 8 runs (7 atoms): from 9 s (392 k-points, light settings) to 24 s (338 k-points, spin-polarised, light settings) on 4 vCPUs (AMD EPYC), summing to 1.9 min.", "Our DFT code, r²SCAN single point, 4 runs (14 atoms, spin-polarised, light settings): from 10 s (169 k-points) to 17 s (196 k-points) on 16 vCPUs (AMD EPYC), summing to 53 s.", "Our DFT code, r²SCAN relaxation (7 atoms, 338 k-points, 5 steps): 8 s on 16 vCPUs (AMD EPYC).", "Our DFT code, r²SCAN single point with band energies (7 atoms, 392 k-points, bands at 180 k-points): 10 s on 16 vCPUs (AMD EPYC).", "Our DFT code, r²SCAN single point with density of states (7 atoms, 121 k-points, 968-point k-mesh for the density of states): 13 s on 4 vCPUs (AMD EPYC).", "Our DFT code, r²SCAN+SOC single point with density of states (7 atoms, 121 k-points, 968-point k-mesh for the density of states): 8 s on 16 vCPUs (AMD EPYC).", "Together these used 30 vCPU-minutes."]}}